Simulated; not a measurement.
{"formula": "AcMnTeO6", "space_group": "Cc", "property": "relaxed structure and formation energy", "method": {"name": "r²SCAN+U (U = 1.7 eV on Mn)", "program": "dft", "known_error": "On oxides and halides with a U in our tests, it missed measured formation enthalpies by 0.03 eV per atom and volumes by 1% on average."}, "notes": ["A learned potential took the relaxation's first steps, and DFT finished it. No distortion of lower symmetry was looked for, except any that an order of spins or orbitals brings, so the crystal may be unstable against one.", "The values with spin–orbit coupling rest on a further run, with no atom moved and the spins started along c. All the others leave it out.", "The hull is built from a list of measured and predicted phases of these elements, in the same method. Most of those were relaxed by a learned potential and then loosely by DFT, which in a few left the potential's cell as it was.", "The energies of the metals with a U, and of O₂, F₂ and Cl₂, each have a shift that is fitted to measured formation enthalpies.", "A label such as O1 counts that element's sites, in the structure's order.", "The formation energy is relative to Mn's fitted energy, fcc Ac, trigonal Te and O₂'s fitted energy.", "Our list of phases has no other structure of this formula, so none was compared.", "Actinium has no stable isotope, so this crystal is radioactive.", "In our tests on oxides, the gap in r²SCAN with a U missed measured ones by 0.5 eV on average, and was about as often too wide as too narrow.", "r²SCAN+U can choose the wrong magnetic order, or give one to a crystal that really has none."], "caution": "Some of these results are doubtful; see the notes after them.", "structure": {"cell": {"a": 5.166, "b": 9.216, "c": 10.743, "beta": 91.03}, "sites": [["Mn", "4a", 0, 0.1645, 0], ["Ac", "4a", 0.0026, 0.4982, 0.7503], ["Te", "4a", 0.4969, 0.3325, 0.9994], ["O", "4a", 0.1126, 0.0232, 0.3869], ["O", "4a", 0.1756, 0.316, 0.4051], ["O", "4a", 0.183, 0.3046, 0.8993], ["O", "4a", 0.2864, 0.1798, 0.6096], ["O", "4a", 0.3098, 0.1918, 0.1009], ["O", "4a", 0.3677, 0.4959, 0.0938]], "relaxed_in": "r²SCAN+U (U = 1.7 eV on Mn)", "before_relaxation": {"source": "a guess, made by putting other elements into another crystal's structure, and relaxing or resizing it with learned potentials", "space_group": "Cc", "cell": {"a": 5.162, "b": 9.151, "c": 10.67, "beta": 90.6}, "sites": [["Mn", "4a", 0, 0.1647, 0], ["Ac", "4a", 0.0038, 0.4986, 0.7505], ["Te", "4a", 0.4972, 0.3323, 0.9997], ["O", "4a", 0.1141, 0.0189, 0.3891], ["O", "4a", 0.1798, 0.3152, 0.4043], ["O", "4a", 0.186, 0.3041, 0.8986], ["O", "4a", 0.2898, 0.1819, 0.6082], ["O", "4a", 0.307, 0.1924, 0.1018], ["O", "4a", 0.3691, 0.4969, 0.0949]]}}, "values": {"formation_energy_eV_per_atom": -2.297, "energy_above_hull_meV_per_atom": 0, "band_gap_eV": 1.33, "gap_is_direct": false, "least_direct_gap_eV": 1.46, "density_g_per_cm3": 6.57, "volume_Å3_per_atom": 14.2, "magnetic_order": "ferromagnetic", "kind_of_order_is_decided_in_this_method": false, "net_moment_μB_per_formula_unit": 4.0, "formation_energy_with_spin_orbit_eV_per_atom": -2.287, "band_gap_with_spin_orbit_eV": 1.33, "dimensions_of_bonding": 3, "is_polar": true, "nearest_neighbours_Å": {"Te–O": 1.89, "Mn–O": 1.93, "Ac–O": 2.5}, "neighbours": {"Mn": "6 O at 1.93 to 2.20 Å [MnO₆ octahedron, uneven bonds, angles 76 to 101°]", "Ac": "6 O at 2.50 to 2.56 Å [AcO₆ octahedron, angles 82 to 99°; 1 more O at 3.46 Å]", "Te": "6 O at 1.89 to 1.96 Å [TeO₆ octahedron, angles 79 to 101°]", "O1, O4 and O6": "1 Te at 1.89 to 1.94 Å, 1 Mn at 1.98 to 2.20 Å (Te–O–Mn 96 to 103°) and 1 Ac at 2.50 to 2.55 Å", "O2, O3 and O5": "1 Te at 1.95 to 1.96 Å, 1 Mn at 1.93 to 1.95 Å (Te–O–Mn 101 to 102°) and 1 Ac at 2.54 to 2.56 Å"}, "shortest_distances_of_other_pairs_Å": {"Mn–Ac": 3.99}, "lowest_mixture_of_other_formulas": [{"formula": "Ac2Te2O9", "space_group": "P-1", "share_of_atoms": 0.722, "formation_energy_eV_per_atom": -2.34, "structure_is_by_analogy": true}, {"formula": "Mn2O3", "space_group": "Pbca", "share_of_atoms": 0.278, "formation_energy_eV_per_atom": -2.018, "structure_is_from": "the Materials Project"}], "energy_above_that_mixture_meV_per_atom": -46}, "notes_on_the_results": {"notes": ["Through its 6 O, Mn shares edges with 3 Te, and corners with 6 Ac. Through its 6 O, Ac shares corners with 6 Mn and 6 Te. Through its 6 O, Te shares edges with 3 Mn, and corners with 6 Ac.", "The relaxed crystal is itself among the listed phases, one built by analogy with a form of LaFeTeO₆.", "The magnetic order is undecided, since the lowest states are too close to rank with confidence.", "Occupations of the d shells' natural orbitals, out of 1 for each spin, with U = 1.7 eV on Mn: Mn, majority 1.00 × 2, 0.99 × 2, 0.45 and minority 0.24, 0.15, 0.08, 0.07, 0.05.", "The electrons with a U may settle in several states, and this is the lowest that a search found in this cell.", "The band gap is indirect, from Γ to the zone-boundary point k = (0.5, 0.5, −0.5). Both edges of the gap belong to the majority spin. The least direct gap within one spin lies at the zone-boundary point k = (0.5, 0.5, −0.5). Here k is in the reciprocal axes of the conventional cell."]}, "run_times": {"relaxation_and_ground_state": ["The learned potential PET-OMat, first guess at the structure, which DFT may not use (18 atoms): 9 s on 4 vCPUs (Intel Xeon).", "r²SCAN+U single point, 7 runs (18 atoms, spin-polarised): from 52 s (24 k-points, light settings) to 2.3 min (48 k-points) on 4 vCPUs (Intel Xeon), summing to 11 min.", "r²SCAN+U single point, 16 runs (spin-polarised): from 19 s (36 atoms, 24 k-points, light settings) to 10 min (72 atoms, 48 k-points) on 16 vCPUs, summing to 28 min.", "r²SCAN+U search for the lowest filling of the orbitals, 2 runs (18 atoms, 12 k-points, spin-polarised, light settings): 36 to 38 s each on 4 vCPUs (Intel Xeon).", "r²SCAN+U relaxation (18 atoms, 48 k-points, spin-polarised, 14 steps): 3.3 min on 16 vCPUs (AMD EPYC).", "r²SCAN+U single point with band energies, 4 runs (18 atoms, spin-polarised): from 20 s (30 k-points, bands at 14 k-points) to 2.4 min (192 k-points, bands at 98 k-points) on 16 vCPUs, summing to 6.1 min.", "r²SCAN+U+SOC single point with band energies (18 atoms, 30 k-points, bands at 14 k-points): 87 s on 16 vCPUs (AMD EPYC).", "Together these used 11 vCPU-hours."]}}